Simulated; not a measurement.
{"step": "CH3C(O)CC(CH)O* + O* → CH2C(O)CC(CH)O* + OH*", "face": "Mo(110)", "about": "Part of a network of reactions for the thermal atomic layer deposition of Mo on itself. The slab was cut from the crystal at rev-vdW-DF2's lattice (a = 3.149 Å), and is 6.7 Å thick, with its lowest 50% of atoms held. In rev-vdW-DF2's tests of this slab with Cl, CO and an adatom, a finer k-mesh than the energies' moved an energy of adsorption by up to 0.03 eV (1.5%), a wider cell (where the site was the same) by 0.02 eV (0.8%), and more held layers by 0.02 eV (0.9%), where the percentages are of those energies' mean size. ", "method": "Plane-wave PAW DFT in our DFT code. rev-vdW-DF2 made the structures and vibrations, from starts that learned potentials proposed, and r²SCAN+rVV10, optB88-vdW and RPBE are single points on those structures. optB88-vdW is close kin to rev-vdW-DF2, so their agreement shows little, and RPBE has no dispersion, so it binds large fragments too weakly. A star marks what is adsorbed. Each fragment is alone in its cell on a clean face, where a film that grows is crowded and rough. Energies are electronic, with no zero-point energy unless they say so. The slab is Mo64, with its lowest 32 atoms held, in a cell of 1.12 nm² by 25 Å, with a dipole correction. Its k-mesh is 2×2 shifted for structures and 3×3 for energies, which are extrapolated from a Gaussian smearing of 0.2 eV. Each energy had a search for lower electronic states. rev-vdW-DF2's also tested for a magnet, and the other methods have spin only where it found one. Wavenumbers are with the slab held still, so by the reduced mass the stretch of a bond to one of its atoms is too low, by up to about half where that atom is much the lighter. Reactants and products are each at their lowest found, and apart, from runs that aren't among those timed here. Atoms count as bonded within 1.22 times the sum of their covalent radii plus 0.1 Å, and hollows of different stacking aren't told apart.", "search": "The learned potential PET-MAD began 18 scans and 40 guesses with the bonds half made, and refined the lowest, which it also tried at 24 other places. Another learned potential climbed from 32 copies of the lowest tops. DFT tried 3 of the lowest paths, and a lower one may exist. Moves between sites and conformers are taken to be faster than the step. One calculator jumped between all these structures, which is the likely cause of any warning on its trajectory's energy.", "known_errors": ["Against 15 barriers of small molecules on Ru, Rh, Ir and NiAl, derived from measurements (three are those of functionals that match molecular beams, one of them RPBE), the mean absolute error was 0.41 eV (46% of the mean size) in rev-vdW-DF2, 0.50 (55%) in r²SCAN+rVV10, 0.35 (39%) in optB88-vdW and 0.16 (18%) in RPBE. On average rev-vdW-DF2 put the 7 from the gas 0.56 eV (77%) too low, the 5 splittings on the surface 0.29 eV (31%) too low and the 3 recombinations 0.28 eV (22%) too high. In rev-vdW-DF2, 29 differences between them of over 0.2 eV (0.87 on average) were 58% off, and 86% had the right sign. So rev-vdW-DF2 missed our pass mark (0.2 eV and 25%, with differences under 50% off and 85% right in sign). RPBE met it. Trends between faces are barely tested. No measured case had a halogen, a precursor or a large ligand, or was on Mo or a silicide.", "A random 162 steps were searched again on PET-MAD alone, about three times as hard and from another seed. In rev-vdW-DF2 its top was over 0.1 eV lower (about 14% of a typical barrier) in 24, and that much higher in 11. Only 10 of the lower ones were converged saddles that lead to the products, and those were at most 0.5 eV lower.", "As a test of the program alone, VASP made r²SCAN+rVV10 single points on the same structures for 1099 steps of smaller fragments without spin. Its barriers differed from our DFT code's by a mean 0.004 eV (0.6% of their mean size), and by at most 0.03."], "outcome": "The top is a saddle that was converged on DFT's forces, with a negative curvature along its mode. DFT relaxations from its two sides gave the structures before and after it. Those could stop at 0.05 eV/Å, so either may be a shelf and no true minimum.", "top_above_the_reactants_eV": {"rev-vdW-DF2": 1.58, "r²SCAN+rVV10": 1.66, "optB88-vdW": 1.61, "RPBE": 1.61, "range": "0.08 eV, 5% of their mean size (0.08 eV without RPBE)"}, "reaction_energy_eV": {"rev-vdW-DF2": 1.13, "r²SCAN+rVV10": 1.1, "optB88-vdW": 1.19, "RPBE": 1.29, "range": "0.19 eV, 16% of their mean size (0.09 eV without RPBE)", "signs": "agree"}, "rates": {"about": "By transition-state theory, at kT/h over the highest in free energy of the top and the two sides, with no tunnelling, diffusion or count of equivalent paths. Where two fragments meet, a constant is per site, and is to be multiplied by both coverages. The adsorbate's atoms vibrate harmonically on a rigid slab, with imaginary modes and those under 50 cm⁻¹ raised to that, which understates the entropy of what is loosely bound.", "°C": [200, 300, 400], "forward": {"rev-vdW-DF2_zero_point_change_to_the_top_eV": -0.12, "rev-vdW-DF2_prefactor_over_the_top_at_300_°C_per_s": "3.1e+12", "log10_rate_constant_per_s": {"rev-vdW-DF2": [-3.1, -0.3, 1.6], "r²SCAN+rVV10": [-3.9, -1.0, 1.0], "optB88-vdW": [-3.4, -0.6, 1.3], "RPBE": [-3.4, -0.6, 1.3], "range": [0.8, 0.7, 0.6], "range_without_RPBE": [0.8, 0.7, 0.6]}}, "backward": {"rev-vdW-DF2_zero_point_change_to_the_top_eV": -0.07, "rev-vdW-DF2_prefactor_over_the_top_at_300_°C_per_s": "3.3e+12", "log10_rate_constant_per_s": {"rev-vdW-DF2": [8.5, 9.2, 9.7], "r²SCAN+rVV10": [7.3, 8.2, 8.8], "optB88-vdW": [8.8, 9.4, 9.9], "RPBE": [9.8, 10.3, 10.6], "range": [2.5, 2.1, 1.8], "range_without_RPBE": [1.5, 1.2, 1.1]}}}, "in_rev-vdW-DF2": {"apart": {"CH3C(O)CC(CH)O*": "C to 3 Mo (×2); O to 3 Mo; C to 2 Mo (×2); O to 2 Mo", "O*": "O to 3 Mo", "CH2C(O)CC(CH)O*": "C to 3 Mo; C to 2 Mo (×3); O to 2 Mo; C to 1 Mo; O to 3 Mo", "OH*": "O to 3 Mo"}, "along_the_path": {"before": {"eV_against_the_top_on_the_structures_mesh": -1.28, "parting_C7–H9_Å": 1.1, "forming_H9–O12_Å": 2.35, "bonded": "C to 3 Mo (×3); O to 2 Mo (×2); C to 1 Mo; O to 3 Mo"}, "top": {"eV_against_the_top_on_the_structures_mesh": 0.0, "parting_C7–H9_Å": 1.64, "forming_H9–O12_Å": 1.1, "bonded": "C to 3 Mo (×3); O to 2 Mo (×2); O to 3 Mo"}, "after": {"eV_against_the_top_on_the_structures_mesh": -0.05, "parting_C7–H9_Å": 2.37, "forming_H9–O12_Å": 0.99, "bonded": "C to 3 Mo (×3); O to 2 Mo (×2); O to 3 Mo"}}, "at_the_top": {"bonds_to_the_slab_Å": {"C1–Mo(s)": [2.17, 2.26, 2.29], "C3–Mo(s)": [2.33, 2.45, 2.51], "O4–Mo(s)": [2.2, 2.23], "C5–Mo(s)": [2.26, 2.27, 2.56], "O11–Mo(s)": [2.17, 2.18], "O12–Mo(s)": [2.14, 2.15, 2.18]}, "own_bonds_Å": {"C1–C3": 1.47, "C3–O4": 1.39, "C3–C5": 1.43, "C5–C6": 1.44, "C6–C7": 1.39, "C6–O11": 1.38}, "bader_charge_e": -3.17, "bader_charges_e": {"C1": -0.7, "C3": 0.36, "O4": -1.04, "C5": -0.51, "C6": 0.48, "C7": -0.15, "O11": -1.12, "O12": -1.17}, "work_function_eV": {"clean": 4.84, "with_it": 4.45}, "d_band_centre_of_the_bonded_atoms_when_clean_eV": -0.21, "largest_move_of_a_slab_atom_Å": 0.17, "wavenumbers_cm-1": "504i 142 187 222 249 278 294 299 307 333 402 404 436 443 509 546 573 583 603 635 675 806 886 906 941 972 1068 1113 1181 1258 1341 1420 1648 2905 3038 3141", "structure_Å": "C1 0.00 0.00 1.54; H2 -0.59 0.29 2.43; C3 1.17 -0.84 1.81; O4 2.41 -0.20 1.79; C5 1.14 -2.27 1.71; C6 2.05 -3.18 2.34; C7 2.99 -2.97 3.34; H8 3.02 -1.99 3.83; H9 4.26 -3.11 2.32; H10 3.33 -3.84 3.91; O11 2.00 -4.44 1.77; O12 4.80 -3.29 1.39; Mo(s) -1.22 0.94 0.01; Mo(s) -0.35 -1.71 0.10; Mo(s) 1.51 1.01 0.14; Mo(s) 2.55 -1.57 0.07; Mo(s) 0.64 -4.20 0.10; Mo(s) 3.38 -4.31 0.09; Mo(s) 6.16 -4.29 0.06; Mo(s) 5.21 -1.66 0.05"}}, "run_times": ["a search for a fragment's poses with the learned potential PET-MAD (75 atoms): 481 s on 16 vCPUs (AMD EPYC).", "a search for a step's saddles with the learned potential PET-MAD (76 atoms): 419 s on 16 vCPUs (AMD EPYC).", "rev-vdW-DF2 search for a saddle and its ends in our DFT code, with the learned potential PET-MAD choosing the steps (76 atoms): 3,246 s on 16 vCPUs (Intel Xeon).", "rev-vdW-DF2 relaxation of a slab in our DFT code (64 atoms): 29 s on 16 vCPUs (AMD EPYC).", "rev-vdW-DF2 single point on a slab in our DFT code, with a search for lower electronic states, 3 runs (64 to 76 atoms): 20 to 943 s each on 16 vCPUs (AMD EPYC, Intel Xeon).", "r²SCAN+rVV10 single point on a slab in our DFT code, with a search for lower electronic states, 2 runs (64 to 76 atoms): 166 to 204 s each on 16 vCPUs (AMD EPYC).", "optB88-vdW single point on a slab in our DFT code, with a search for lower electronic states, 2 runs (64 to 76 atoms): 41 to 56 s each on 16 vCPUs (AMD EPYC).", "RPBE single point on a slab in our DFT code, with a search for lower electronic states, 2 runs (64 to 76 atoms): 45 to 48 s each on 16 vCPUs (AMD EPYC).", "searches for saddles and their ends with a learned potential, and not DFT (76 atoms): 18 s on one shared H100.", "rev-vdW-DF2 force constants of an adsorbate by finite differences in our DFT code, 2 runs (76 atoms): 644 to 704 s each on 16 vCPUs (AMD EPYC, Intel Xeon)."]}